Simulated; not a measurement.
{"formula": "C9H11FN2O3", "space_group": "P-1", "property": "refractive index and optical absorption", "method": {"name": "r²SCAN+rVV10 by independent particles, moved to HSE06's gap, without excitons, local fields, phonons or spin–orbit coupling", "program": "dft", "known_error": "In our tests on three crystals of molecules or rare-gas atoms the refractive index was 6 to 9% too high, partly because their relaxed cells are denser than the measured ones."}, "notes": ["Local fields, which are strong in a molecule or a molecular ion, would lower the index most along its bonds, and can halve the birefringence, though they hardly changed a carbonate's.", "The onsets rest on HSE06's gap, which is too narrow in such crystals, and leave out excitons, which lower a real edge and so take back much of that error, or reverse it. In our two tests, that gap lay 0.3 and 0.4 eV above the measured edge of absorption.", "The remaining notes are on the crystal's structure and ground state.", "In a crystal of molecules, the gap in r²SCAN+rVV10 was typically 35 to 45% narrower than by G₀W₀ in our tests."], "values": {"refractive_index_at_long_wavelengths": 1.71, "electronic_permittivity": 2.91, "refractive_index_at_589_nm": 1.74, "refractive_index_at_589_nm_by_polarisation": {"at 51° from b": 1.51, "at 33° from a": 1.75, "at 35° from c": 1.95}, "birefringence_at_long_wavelengths": 0.372, "birefringence_at_589_nm": 0.433, "abbe_number": 23, "onset_of_direct_absorption_at_1_per_μm_eV": 4.12, "onset_above_band_gap_eV": 0.0, "onset_of_direct_absorption_at_10_per_μm_eV": 4.12, "direct_absorption_at_589_nm_per_μm": 0, "efficiency_of_an_ideal_solar_cell_0.5_μm_thick_by_direct_absorption_percent": 0.0}, "structure": {"cell": {"a": 5.356, "b": 9.245, "c": 9.813, "alpha": 102.57, "beta": 99.07, "gamma": 105.8}, "sites": [["C", "2i", 0.0461, 0.428, 0.1858], ["C", "2i", 0.1473, 0.3438, 0.671], ["C", "2i", 0.1681, 0.5106, 0.3212], ["C", "2i", 0.171, 0.844, 0.6216], ["C", "2i", 0.1808, 0.5449, 0.8923], ["C", "2i", 0.2287, 0.7047, 0.5405], ["C", "2i", 0.2716, 0.0324, 0.864], ["C", "2i", 0.3832, 0.9334, 0.76], ["C", "2i", 0.3712, 0.9641, 0.2735], ["H", "2i", -0.0273, 0.8011, 0.6426], ["H", "2i", 0.1014, 0.9606, 0.8934], ["H", "2i", 0.148, 0.9206, 0.5531], ["H", "2i", 0.2066, 0.1156, 0.8156], ["H", "2i", 0.2194, 0.8989, 0.1751], ["H", "2i", 0.3402, 0.4929, 0.3803], ["H", "2i", 0.285, 0.0333, 0.346], ["H", "2i", 0.4175, 0.4055, 0.8636], ["H", "2i", 0.4246, 0.0996, 0.9612], ["H", "2i", 0.4278, 0.8795, 0.3238], ["H", "2i", 0.4408, 0.8483, 0.8092], ["O", "2i", 0.2442, 0.2515, 0.6103], ["O", "2i", 0.296, 0.6147, 0.0174], ["O", "2i", 0.3933, 0.6517, 0.5908], ["N", "2i", 0.0799, 0.6257, 0.3945], ["N", "2i", 0.2568, 0.4294, 0.8119], ["F", "2i", 0.1362, 0.3199, 0.1148]], "relaxed_in": "r²SCAN+rVV10", "starting_structure": "a measured one from the Crystallography Open Database"}, "ground_state": {"method": "r²SCAN+rVV10", "program": "dft", "energy_above_hull_meV_per_atom": 223, "magnetic_order": "none"}, "notes_on_the_results": {"notes": ["Every transition is moved up by 0.89 eV, which makes the least direct gap 4.12 eV, as in HSE06. That is also its band gap.", "The transition across r²SCAN+rVV10's least direct gap, at Γ, is allowed: its Kane energy 2|p|²/m is 1.64 eV, as a mean over polarisations.", "Some polarisation reaches 1 per μm at 4.12 eV, and at 5.39 eV all of them do, a spread of 1.27 eV. The first polarisation lies at 30° from c and the last at 43° from b, 79° apart.", "Up to 11 eV, the mean ε₂, smoothed by 0.1 eV, has peaks of 2.5 at 4.3 eV, 1.6 at 6.1 eV, 1.7 at 6.8 eV and 2.0 at 8.1 eV.", "The remaining notes are on the crystal's structure and ground state.", "Its volume ends 5% smaller than in the measured structure from which it began. The calculation leaves out thermal and zero-point expansion."]}, "run_times": {"this_property": ["HSE06 single point with band energies (52 atoms, 12 k-points, bands at 4 k-points): 40 s on 16 vCPUs (Intel Xeon).", "r²SCAN+rVV10 single point with independent-particle optics (52 atoms, 48 k-points, 197 bands, k·p interpolation between the k-points): 45 s on 16 vCPUs (Intel Xeon).", "r²SCAN+rVV10 single point with independent-particle optics (52 atoms, 48 k-points, 1 k-point for the optics, 70 empty bands): 34 s on 16 vCPUs (Intel Xeon).", "Together these used 32 vCPU-minutes."]}}